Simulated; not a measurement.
{"formula": "ZnGaAlO4", "space_group": "Imma", "property": "point defect", "of": {"defect": "Mg on Al's site"}, "method": {"name": "HSE06 supercell at one k-point, with the atoms held where r²SCAN left them after a search in PBEsol, and corrected for its size", "program": "VASP 6.6.1, with our DFT code for the band gap and the permittivities, and pydefect 0.10.1 for the correction", "known_error": "Only two deep acceptors' levels were checked, which were 0.06 and 0.13 eV deeper than measured; it binds localised holes less deeply than our study in r²SCAN, by up to 2 eV in the widest gaps."}, "notes": ["Charges from +1 to −1 were calculated, in a supercell of 84 atoms whose images lie 10.0 Å apart. There, at one mean-value k-point, away from Γ, VASP relaxed eight defect structures with PBEsol, and then, with r²SCAN, the best at each charge that the defect held. A relaxation stops, often at its first step in the second functional, once it is predicted to gain under 4 meV more in the first or 8 meV in the second, and that gain is counted. One that runs out of steps may have up to 50 meV left. The size correction (after Kumagai and Oba) uses a static permittivity of 9.4 to 9.7 by axis.", "Only the nearest neighbours are listed, so longer bonds may be left out.", "The remaining notes are on the crystal's structure and ground state.", "The gap in r²SCAN is typically 20 to 30% too narrow, by our tests."], "caution": "Some of these results are doubtful; see the notes after them.", "values": {"host_band_gap_eV": 5.1, "stable_charges": [0, -1], "further_charges_may_be_stable": true, "transition_levels": [{"charges": "0/-1", "above_valence_band_eV": null, "below_conduction_band_eV": null}]}, "structure": {"cell": {"a": 5.76, "b": 5.835, "c": 8.22}, "sites": [["Zn", "4e", 0, 0.25, 0.6266], ["Ga", "4a", 0, 0, 0], ["Al", "4c", 0.25, 0.25, 0.25], ["O", "8h", 0, 0.0309, 0.2414], ["O", "8i", 0.2298, 0.25, 0.0176]], "relaxed_in": "r²SCAN", "starting_structure": "a calculated one from the Alexandria database"}, "ground_state": {"method": "r²SCAN", "program": "our DFT code", "energy_above_hull_meV_per_atom": 8, "magnetic_order": "none"}, "notes_on_the_results": {"notes": ["VASP then ran HSE06 on two of the defect's structures and on the perfect cell, with the atoms held. Those are the states that were stable in r²SCAN or might become so, and the hybrid hasn't tested any other charge. The valence-band top is the perfect cell's highest level, moved by r²SCAN's step from its k-point to the true top, and the gap of 5.1 eV is HSE06's by our DFT code.", "As the Fermi level rises through the gap, the defect's charge goes from 0 to −1. (0/−1) isn't settled: at a charge of 0, the study in r²SCAN, with self-interaction taken out, traps its hole, and the hybrid binds it less than that study does, and by under 0.6 eV if at all, on a structure from that study. It isn't known whether the defect can turn positive.", "Counting from the valence-band top, the study from r²SCAN's energies, in the same gap, has (0/−1) at 0.92 eV. That study's energy at a charge of 0 isn't plain r²SCAN's, whose self-interaction tends to spread a carrier. The trapped hole's energy is taken from its orbital, as calculated in the same structure without that carrier.", "At a charge of −1, it has 6 O at 2.04 Å, where Al had 6 O at 1.92 Å.", "With self-interaction taken out, the study in r²SCAN traps a hole 0.92 eV from the valence-band top, at a charge of 0. Methods can differ by half an eV or more on such a carrier, even on one structure.", "These further numbers aren't settled. A state at a charge of 0 isn't counted, since a carrier is bound less than in r²SCAN with its self-interaction taken out. If it is counted, then by HSE06's own states, at 0 and −1, (0/−1) lies 0.42 eV above the valence-band top.", "No starting structure put a second hole into the first one's distortion, so a state with two may lie lower than any here, which would deepen its level or add one.", "HSE06 often makes so wide a gap too narrow, by a few tenths of an eV or, in the widest, by over 2 eV, so levels may lie further from one edge or both than is given, and one just inside the true gap may be missed."]}, "run_times": {"this_property": ["Our DFT code, r²SCAN single point (14 atoms, 4×4×4 k-mesh): 5 s on 4 vCPUs (Intel Xeon 6975P-C).", "Our DFT code, HSE06 single point with band energies (14 atoms, 48 k-points, bands at 2 k-points): 25 s on 16 vCPUs (Intel Xeon).", "Our DFT code, r²SCAN single point with band energies (14 atoms, 5×5×5 k-mesh, bands at 4 k-points): 9 s on 4 vCPUs (Intel Xeon 6975P-C).", "Our DFT code, r²SCAN DFPT Γ-point phonons, permittivity and Born charges with their ground state (14 atoms, 4×4×4 k-mesh, further k-points of its own for the field's response): 63 s on 4 vCPUs (Intel Xeon 6975P-C).", "pydefect, finite-size charge corrections, 14 runs: 1 to 3 s each on 4 vCPUs (AMD EPYC), summing to 34 s.", "Its runs, timed or not, include those on the perfect crystal, and the semilocal search for the defect's structures."]}}